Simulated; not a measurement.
{"title": "Diffusion of Ir through HfC, by Hf vacancies", "series": ["Guests in HfC, on the Hf site", "Ir in conducting carbides, on a metal's site"], "method": "Plane-wave PAW DFT in our DFT code, in a neutral periodic cell of the ideal crystal, of fixed size, at 0 K, with no zero-point energy or spin–orbit coupling. The learned potentials PET-MAD-S 1.6 and PET-OMat-S 1.0 proposed starting structures, and give none of the values. r²SCAN relaxed them with quicker settings: a 2×2×2 k-mesh, a smearing of 0.2 eV, coarser grids, larger cores for a host's late metals, and plane waves that fade out around 390 eV. r²SCAN's energies are single points at those structures, on a 5×5×5 mesh (interpolated from a coarser one) with that cutoff at 570 eV and a search for lower electronic and magnetic states, and are extrapolated from a smearing of 0.1 eV to none. PBEsol, RPBE and optB86b-vdW gave single points on the coarse mesh, with spin only where r²SCAN has moments and with those structures stretched to each one's own lattice, and take r²SCAN's correction for the mesh.", "search": "As the barrier was high, each potential led a search of its own. In the one that is kept, the potential found 54 forms and tried 179 paths between them. Over both, r²SCAN made 100 relaxations, screened the saddles that could matter by single points, and made 56 climbing-image elastic bands, from bent starts. No saddle's vibrations were calculated. The search allows one vacancy, within 6.0 Å of the guest, and at most one host atom on a wrong site, so it leaves out clusters of vacancies. This is diffusion through the perfect lattice, while in a real film grain boundaries are often much faster.", "definitions": "The migration barrier is the highest saddle of the lowest path found on which the guest can travel without end, over the defect's lowest form. The pair has to travel as a whole, so the vacancy must also get round the guest, or leave it and come back. A binding energy is positive where the two attract. The activation energies are the highest saddle over the lone guest on its site, with and without the cost of making the vacancy, and hold at low temperature while few guests are paired. But where a vacancy costs less than the binding energy, most guests on these sites are paired in equilibrium, so the one with equilibrium vacancies counts from the pair, and equals the migration barrier. Clusters aren't allowed for. A guest that prefers another sort of site has to pay that difference too. A removed host atom goes to a reservoir at either of two limits. Each is where the host meets that pure element (hexagonal close-packed Hf; diamond) or, if that comes first, where the other element's vacancies cost nothing. Each method has its own limits, which are named as in r²SCAN. These are outer bounds, which ignore antisites, the host's other compounds and any that the guest would form. A relaxation volume is by how much the defect would swell a free crystal, and directions are on the conventional cell's three axes.", "known_errors": "Against measurements, the main method's activation energies with equilibrium vacancies, taken at a pure element's chemical potential or midway between the two and not at these records' narrower limits, were 51% off on average (2.25 eV, and at worst 101% too high, for Mo in MoSi₂) for 10 cases in TiC, ZrC, NbC, NiAl, MoSi₂, TiSi₂, CoSi₂ and TiN, and 9 were too high. That misses our mark for the values. The other functionals erred alike. The cell's size and the search's limits explain a part. The rest, which wasn't tested, is probably that real samples are off stoichiometry, and diffuse by clusters of defects or along boundaries. So diffusion in a real film may be many decades faster. The barrier wasn't checked apart from the other terms. In tests, a final mesh 1.6 times as dense moved 9 barriers by 0.01 eV on average (0.4% of their size, and 0.03 eV at most), and 21 vacancies' formation energies by 0.03 eV on average (1.4% of their size, and 0.13 eV at most). Cells of twice the size moved 14 barriers by 0.09 eV on average (3.0% of their size, and 0.39 eV at most), and 12 vacancies' formation energies by 0.07 eV on average (2.3% of their size, and 0.29 eV at most). VASP in our DFT code's place moved 7 barriers by 0.01 eV on average (0.3% of their size, and 0.02 eV at most), and 4 vacancies' formation energies by 0.01 eV on average (0.3% of their size, and 0.02 eV at most). The search can miss a lower path or form. Of 53 routes that a test searched again, twice as hard and with other potentials, 4 ended with a saddle or a resting form over 0.1 eV lower, and 2 with one that much higher, by up to 23% of the barrier. Binding energies are less sure in proportion. The denser mesh moved 7 of them by 0.03 eV on average (9% of their size, and 0.06 eV at most), and the larger cells moved 10 by 0.04 eV (10%, and 0.14 eV at most).", "host": {"name": "HfC", "structure": "rock salt", "space_group": "Fm-3m (225)", "r²SCAN lattice constants, Å": [4.641, 4.641, 4.641], "r²SCAN bulk modulus, GPa": 245, "supercell": "128 sites, at least 13.13 Å from their images", "formation energy, eV per atom": {"r²SCAN": -1.14, "PBEsol": -1.0, "RPBE": -0.97, "optB86b-vdW": -1.05}, "r²SCAN mean Bader charges, e": {"Hf": 2.07, "C": -2.07}, "r²SCAN chemical potentials, in eV from the pure elements'": {"Hf-rich (where C vacancies cost nothing)": {"Hf": -0.84, "C": -1.44}, "C-rich": {"Hf": -2.28, "C": 0.0}}}, "values": {"migration barrier, eV": {"r²SCAN": 5.56, "PBEsol": 5.57, "RPBE": 5.25, "optB86b-vdW": 5.5}, "vacancy's formation energy, eV": {"against pure Hf": {"r²SCAN": 9.13, "PBEsol": 9.0, "RPBE": 8.19, "optB86b-vdW": 9.04}, "Hf-rich (where C vacancies cost nothing)": {"r²SCAN": 8.29, "RPBE": 7.36, "optB86b-vdW": 8.36}, "C-rich": {"r²SCAN": 6.85, "RPBE": 6.24, "optB86b-vdW": 6.94}}, "activation energy with equilibrium vacancies, eV": {"Hf-rich (where C vacancies cost nothing)": {"r²SCAN": 12.53, "PBEsol": 12.4, "RPBE": 11.3, "optB86b-vdW": 12.53}, "C-rich": {"r²SCAN": 11.09, "PBEsol": 11.19, "RPBE": 10.18, "optB86b-vdW": 11.11}}, "the lone vacancy": "It rebuilds itself, which gains 0.72 eV in r²SCAN with the quicker settings. Empty or shared sites: Hf, C. An atom of C lies off the sites, 1.35 Å from an atom of C.", "binding energy of the lowest pair, eV": {"PBEsol": 1.38, "RPBE": 1.31, "optB86b-vdW": 1.34}, "activation energy at a fixed concentration of vacancies, eV": {"r²SCAN": 4.24, "RPBE": 3.94, "optB86b-vdW": 4.16}, "the path's highest hop that moves the guest": {"in which": "the guest moves 4.01 Å", "its top over the lowest pair, eV": {"r²SCAN": 4.71, "PBEsol": 4.76, "RPBE": 4.38, "optB86b-vdW": 4.63}}, "directions": "That barrier is for travel in all three dimensions."}, "rates": {"about": "Each is log₁₀ of a rate in s⁻¹, as ν exp(−E/kT) with that functional's energy. ν is 3 THz, the frequency in a sine-shaped well of the limiting hop's r²SCAN height, length and mass. That leaves out the entropy and the number of equivalent hops, which can add two or more decades, and an error of 0.1 eV is 0.75 decades at 400 °C.", "one pair's passages over the highest saddle": {"100 °C": {"r²SCAN": -62.5, "PBEsol": -62.7, "RPBE": -58.5, "optB86b-vdW": -61.8}, "400 °C": {"r²SCAN": -29.1, "PBEsol": -29.2, "RPBE": -26.8, "optB86b-vdW": -28.7}, "800 °C": {"r²SCAN": -13.6, "PBEsol": -13.7, "RPBE": -12.2, "optB86b-vdW": -13.4}}}, "the lowest form, in r²SCAN": {"form": "The guest is on a site of Hf, 0.07 Å from its centre. Empty or shared sites: C (2.4 Å from the guest), Hf (4.7 Å from the guest). An atom of C (4.8 Å from the guest) lies off the sites, 1.35 Å from an atom of C.", "guest's nearest atoms' distances, Å": {"C": [2.27, 2.27, 2.31, 2.34, 2.34]}, "guest's Bader charge, e": -0.08, "guest's Bader volume, Å³": 20.3, "guest's moment, μB": 0.0, "relaxation volume, Å³": -4.0, "atoms around the guest (x y z from it, Å)": "C 0.05 2.27 -0.03; C 0.05 -0.03 2.27; C -2.31 -0.03 -0.03; C 0.06 -0.04 -2.34; C 0.06 -2.34 -0.04; Hf -2.25 2.26 -0.03; Hf -2.25 -0.03 2.26; Hf 0.05 2.26 2.26; Hf 0.05 -2.33 2.26; Hf 0.05 2.26 -2.33; Hf -2.26 -0.04 -2.33; Hf -2.26 -2.33 -0.04; Hf 0.03 -2.34 -2.34; Hf 2.30 -0.06 -2.43; Hf 2.30 -2.43 -0.06; Hf 2.39 -0.03 2.37; Hf 2.39 2.37 -0.03"}, "the highest saddle, in r²SCAN": {"on a hop in which": "an atom of Hf moves 3.3 Å", "guest's nearest atoms' distances, Å": {"C": [1.97, 2.02, 2.03, 2.38, 2.48]}, "guest's Bader charge, e": -0.1, "guest's Bader volume, Å³": 17.6, "guest's moment, μB": 0.0, "relaxation volume, Å³": 4.0, "atoms around the guest (x y z from it, Å)": "C 1.30 -0.14 -1.47; C -1.99 0.04 -0.36; C 0.35 0.05 2.00; C 0.37 -2.32 -0.39; C 2.39 0.13 -0.62; C 0.60 0.09 -2.63; Hf -1.98 0.03 1.97; Hf 1.41 2.23 -1.45; Hf 0.39 -2.31 1.91; Hf -1.92 -2.31 -0.40; Hf 0.39 2.36 1.98; Hf -1.99 2.36 -0.41; Hf 2.69 0.10 1.90; Hf -1.92 0.09 -2.71"}, "path": {"about": "Energies here are r²SCAN's with the quicker settings, over form A, which is the lowest with the final ones. These hops can be repeated without end, and each round advances the guest by 1.64 Å along [1 -1 0] on average.", "forms": {"A": {"energy, eV": 0.0, "form": "The guest is on a site of Hf, 0.07 Å from its centre. Empty or shared sites: C (2.4 Å from the guest), Hf (4.7 Å from the guest). An atom of C (4.8 Å from the guest) lies off the sites, 1.35 Å from an atom of C."}, "B": {"energy, eV": 0.03, "form": "The guest is on a site of Hf, 0.22 Å from its centre. Empty or shared sites: C (2.5 Å from the guest), Hf (3.5 Å from the guest). An atom of C (3.0 Å from the guest) lies off the sites, 1.34 Å from an atom of C."}, "C": {"energy, eV": 1.41, "form": "The guest is on a site of Hf, 0.31 Å from its centre. Empty or shared sites: C (2.5 Å from the guest), Hf (3.6 Å from the guest). An atom of C (2.1 Å from the guest) lies off the sites, 1.33 Å from an atom of C."}, "D": {"energy, eV": 1.18, "form": "The guest is on a site of Hf, 0.43 Å from its centre. Empty or shared sites: C (2.4 Å from the guest), C (2.7 Å from the guest), Hf (3.6 Å from the guest). An atom of C (1.9 Å from the guest) lies off the sites, 1.25 Å from an atom of C. An atom of C (3.1 Å from the guest) lies off the sites, 1.25 Å from an atom of C."}, "E": {"energy, eV": 1.9, "form": "The guest is on a site of Hf, 0.63 Å from its centre. Empty or shared sites: C (2.6 Å from the guest), Hf (3.8 Å from the guest). An atom of C (2.0 Å from the guest) lies off the sites, 1.35 Å from an atom of C."}}, "hops": [{"from": "B", "to": "C", "in which": "an atom of C moves 1.04 Å", "top, eV": 1.49}, {"from": "C", "to": "D", "in which": "an atom of C moves 1.08 Å", "top, eV": 1.66}, {"from": "D", "to": "E", "in which": "an atom of C moves 0.83 Å", "top, eV": 2.14}, {"from": "E", "to": "E", "in which": "an atom of Hf moves 3.3 Å", "top, eV": 5.54}, {"from": "E", "to": "B", "in which": "the guest moves 4.01 Å", "top, eV": 4.71}, {"from": "B", "to": "B", "in which": "an atom of C moves 2.44 Å and an atom of C moves 1.01 Å", "top, eV": 0.68}]}, "run_times": ["r²SCAN relaxation of the perfect supercell, in our DFT code (128 atoms): 133 s on 16 vCPUs (AMD EPYC).", "r²SCAN single points at the full cutoff, on the fine mesh with a search for lower electronic states, and on the coarse mesh, in our DFT code, 7 runs (127 to 128 atoms): 48 to 62 s each on one H100.", "single points in PBEsol, RPBE, optB86b-vdW, in our DFT code, 4 runs (127 to 128 atoms): 12 to 33 s each on one H100.", "relaxations of a reference crystal or molecule in each functional, in our DFT code, 8 runs (1 to 8 atoms): 8 to 38 s each on 8 vCPUs (AMD EPYC, AMD EPYC 9755).", "a search for forms and paths with the learned potential PET-OMat-S 1.0, which only proposes structures (127 atoms): 2,896 s on 8 vCPUs (AMD EPYC).", "a stretch of the search for the lowest path, which is many r²SCAN relaxations and elastic bands, in our DFT code, 2 runs (127 atoms): 762 to 1,614 s each on one H100.", "a search for forms and paths with the learned potential PET-MAD-S 1.6, which only proposes structures (127 atoms): 3,157 s on 8 vCPUs (Intel Xeon).", "a search for single sites' forms with the learned potential PET-OMat-S 1.0, which only proposes structures, 2 runs (127 to 128 atoms): 69 to 692 s each on 4 vCPUs (AMD EPYC).", "r²SCAN relaxations of one site, in our DFT code, 2 runs (127 to 128 atoms): 343 to 1,408 s each on 8 vCPUs (AMD EPYC, AMD EPYC 9755)."]}